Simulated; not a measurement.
{"formula": "W2Se3S", "space_group": "P-6m2", "property": "shifts of the vibrations at Γ with pressure", "method": {"name": "harmonic modes at Γ, from force constants by displacements in r²SCAN+rVV10, in cells with 2% less and more volume, with the shape and atoms relaxed", "program": "The DFT code, with our own scripts for the modes and their slopes", "known_error": "In our tests on 14 insulators without moments, half of 62 measured slopes, all under 10 cm⁻¹ per GPa, were met within 0.4, and nine in ten within 1.1."}, "notes": ["A Grüneisen parameter is −d ln ν/d ln V, and a slope is that times the frequency over the bulk modulus, both at zero pressure and 0 K.", "Under 50 cm⁻¹ neither a Grüneisen parameter nor a slope counts as a value, since a small error in the forces can change them much.", "In our tests, two codes' Grüneisen parameters differed by up to 0.15 for lines above 170 cm⁻¹, and mostly by up to 0.4 for those from 90 to 150, and none under 90 was compared. For a line near 90 cm⁻¹ that pressure softens fast, they were −5.9 and −4.4.", "Polar modes are taken at their transverse frequencies.", "The values leave out spin–orbit coupling."], "caution": "Some of these results are doubtful; see the notes after them.", "values": {"highest_mode_slope_cm-1_per_GPa": 3.1, "highest_mode_gruneisen_parameter": 0.29, "least_gruneisen_parameter_of_modes_from_50_cm-1": 0.19, "modes": [{"frequency_cm-1": 15, "symmetry": "E″", "allowed_in": "Raman", "gruneisen_parameter": null, "slope_cm-1_per_GPa": null, "kinetic_energy_and_motion": "W 54%, Se 46%"}, {"frequency_cm-1": 16, "symmetry": "E′", "allowed_in": "Raman and infrared", "gruneisen_parameter": null, "slope_cm-1_per_GPa": null, "kinetic_energy_and_motion": "W 63%, Se 27%"}, {"frequency_cm-1": 23, "symmetry": "E′", "allowed_in": "Raman and infrared", "gruneisen_parameter": null, "slope_cm-1_per_GPa": null, "kinetic_energy_and_motion": "W 62%, Se 28%"}, {"frequency_cm-1": 26, "symmetry": "A1′", "allowed_in": "Raman", "gruneisen_parameter": null, "slope_cm-1_per_GPa": null, "kinetic_energy_and_motion": "W 54%, Se 46%"}, {"frequency_cm-1": 28, "symmetry": "A2″", "allowed_in": "infrared", "gruneisen_parameter": null, "slope_cm-1_per_GPa": null, "kinetic_energy_and_motion": "W 62%, Se 28%"}, {"frequency_cm-1": 39, "symmetry": "A2″", "allowed_in": "infrared", "gruneisen_parameter": null, "slope_cm-1_per_GPa": null, "kinetic_energy_and_motion": "W 63%, Se 26%"}, {"frequency_cm-1": 176, "symmetry": "E″", "allowed_in": "Raman", "gruneisen_parameter": 0.2, "slope_cm-1_per_GPa": 0.9, "kinetic_energy_and_motion": "Se 100%"}, {"frequency_cm-1": 176, "symmetry": "E′", "allowed_in": "Raman and infrared", "gruneisen_parameter": 0.24, "slope_cm-1_per_GPa": 1.1, "kinetic_energy_and_motion": "Se 100%"}, {"frequency_cm-1": 177, "symmetry": "E″", "allowed_in": "Raman", "gruneisen_parameter": 0.28, "slope_cm-1_per_GPa": 1.2, "kinetic_energy_and_motion": "Se 100%"}, {"frequency_cm-1": 250, "symmetry": "E′", "allowed_in": "Raman and infrared", "gruneisen_parameter": 0.19, "slope_cm-1_per_GPa": 1.2, "kinetic_energy_and_motion": "Se 54%, W 46%; stretches W–Se"}, {"frequency_cm-1": 250, "symmetry": "E″", "allowed_in": "Raman", "gruneisen_parameter": 0.19, "slope_cm-1_per_GPa": 1.2, "kinetic_energy_and_motion": "Se 54%, W 46%; stretches W–Se"}, {"frequency_cm-1": 250, "symmetry": "E′", "allowed_in": "Raman and infrared", "gruneisen_parameter": 0.19, "slope_cm-1_per_GPa": 1.2, "kinetic_energy_and_motion": "Se 54%, W 46%; stretches W–Se"}, {"frequency_cm-1": 252, "symmetry": "A1′", "allowed_in": "Raman", "gruneisen_parameter": 0.2, "slope_cm-1_per_GPa": 1.3, "kinetic_energy_and_motion": "Se 100%; stretches W–Se"}, {"frequency_cm-1": 254, "symmetry": "A2″", "allowed_in": "infrared", "gruneisen_parameter": 0.3, "slope_cm-1_per_GPa": 1.9, "kinetic_energy_and_motion": "Se 100%; stretches W–Se"}, {"frequency_cm-1": 255, "symmetry": "A1′", "allowed_in": "Raman", "gruneisen_parameter": 0.39, "slope_cm-1_per_GPa": 2.5, "kinetic_energy_and_motion": "Se 100%; stretches W–Se"}, {"frequency_cm-1": 286, "symmetry": "E″", "allowed_in": "Raman", "gruneisen_parameter": 0.31, "slope_cm-1_per_GPa": 2.2, "kinetic_energy_and_motion": "S 100%; stretches W–S"}, {"frequency_cm-1": 311, "symmetry": "A2″", "allowed_in": "infrared", "gruneisen_parameter": 0.19, "slope_cm-1_per_GPa": 1.5, "kinetic_energy_and_motion": "Se 54%, W 46%; stretches W–Se"}, {"frequency_cm-1": 312, "symmetry": "A1′", "allowed_in": "Raman", "gruneisen_parameter": 0.23, "slope_cm-1_per_GPa": 1.8, "kinetic_energy_and_motion": "Se 54%, W 46%; stretches W–Se"}, {"frequency_cm-1": 313, "symmetry": "A2″", "allowed_in": "infrared", "gruneisen_parameter": 0.26, "slope_cm-1_per_GPa": 2.0, "kinetic_energy_and_motion": "Se 55%, W 45%; stretches W–Se"}, {"frequency_cm-1": 340, "symmetry": "E′", "allowed_in": "Raman and infrared", "gruneisen_parameter": 0.28, "slope_cm-1_per_GPa": 2.4, "kinetic_energy_and_motion": "S 74%, W 26%; stretches W–S"}, {"frequency_cm-1": 418, "symmetry": "A1′", "allowed_in": "Raman", "gruneisen_parameter": 0.26, "slope_cm-1_per_GPa": 2.7, "kinetic_energy_and_motion": "S 100%; stretches W–S"}, {"frequency_cm-1": 423, "symmetry": "A2″", "allowed_in": "infrared", "gruneisen_parameter": 0.29, "slope_cm-1_per_GPa": 3.1, "kinetic_energy_and_motion": "S 75%, W 25%; stretches W–S"}], "bulk_modulus_GPa": 40, "percent_change_of_axes_for_1_percent_of_volume": {"a": 0.12, "c": 0.76}}, "structure": {"cell": {"a": 3.265, "c": 25.983}, "sites": [["W", "1a", 0, 0, 0], ["W", "1b", 0, 0, 0.5], ["W", "2h", "1/3", "2/3", 0.2543], ["Se", "2g", 0, 0, 0.1897], ["Se", "2g", 0, 0, 0.3188], ["Se", "2h", "1/3", "2/3", 0.0646], ["S", "2h", "1/3", "2/3", 0.441]], "relaxed_in": "r²SCAN+rVV10", "starting_structure": "a calculated one from the Alexandria database"}, "ground_state": {"method": "r²SCAN+rVV10", "program": "dft", "energy_above_hull_meV_per_atom": 10, "magnetic_order": "none"}, "notes_on_the_results": {"notes": ["The lowest frequency is too near zero to tell whether the crystal would distort, since for such a vibration a real one under 20 cm⁻¹ can't be told from an imaginary one.", "A separate calculation of its harmonic spectrum, by frozen waves, found no imaginary mode at its own wavevectors.", "The remaining notes are on the crystal's structure and ground state.", "At its size, the gap in r²SCAN+rVV10 is typically 20 to 40% too narrow, by our tests, and can be under half the real one."]}, "run_times": {"this_property": ["r²SCAN+rVV10 relaxation in a fixed cell, 7 runs (12 atoms, 288 k-points): from 13 s (1 step) to 37 s (4 steps) on 16 vCPUs (AMD EPYC), summing to 2.6 min.", "r²SCAN+rVV10 finite-difference Γ-point phonons with their ground state, 4 runs (12 atoms): from 3.5 min (288 k-points) to 11 min (972 k-points) on 16 vCPUs (AMD EPYC), summing to 34 min.", "Together these used 9.8 vCPU-hours."]}}